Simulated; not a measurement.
{"step": "Rh(EtCp)* + O* → Rh(cyclo[C(CHCH3)CHCHCHCH])* + OH*", "abbreviations": {"EtCp": "ethylcyclopentadienyl, C7H9"}, "face": "Rh(211)", "about": "Part of a network of reactions for the thermal atomic layer deposition of Rh on itself. The slab was cut from the crystal at rev-vdW-DF2's lattice (a = 3.811 Å), and is 8.4 Å thick, with its lowest 50% of atoms held. It has (111) terraces three atoms wide, between (100) steps. In rev-vdW-DF2's tests of this slab with Cl, CO and an adatom, a finer k-mesh than the energies' moved an energy of adsorption by up to 0.02 eV (1.3%), a wider cell (where the site was the same) by 0.006 eV (0.4%), and more held layers by 0.03 eV (1.7%), where the percentages are of those energies' mean size. The clean slab has no moment in rev-vdW-DF2, but r²SCAN+rVV10 has a magnetic state that is 2 meV an atom lower, which isn't used.", "method": "Plane-wave PAW DFT in our DFT code. rev-vdW-DF2 made the structures and vibrations, from starts that learned potentials proposed, and r²SCAN+rVV10, optB88-vdW and RPBE are single points on those structures. optB88-vdW is close kin to rev-vdW-DF2, so their agreement shows little, and RPBE has no dispersion, so it binds large fragments too weakly. A star marks what is adsorbed. Each fragment is alone in its cell on a clean face, where a film that grows is crowded and rough. Energies are electronic, with no zero-point energy unless they say so. The slab is Rh72, with its lowest 36 atoms held, in a cell of 1.07 nm² by 27.5 Å, with a dipole correction. Its k-mesh is 2×2 shifted for structures and 3×3 for energies, which are extrapolated from a Gaussian smearing of 0.2 eV. Each energy had a search for lower electronic states. rev-vdW-DF2's also tested for a magnet, and the other methods have spin only where it found one. Wavenumbers are with the slab held still, so by the reduced mass the stretch of a bond to one of its atoms is too low, by up to about half where that atom is much the lighter. Reactants and products are each at their lowest found, and apart, from runs that aren't among those timed here. Atoms count as bonded within 1.22 times the sum of their covalent radii plus 0.1 Å, and hollows of different stacking aren't told apart.", "search": "The learned potential PET-MAD began 18 scans and 40 guesses with the bonds half made, and refined the lowest, which it also tried at 24 other places. Another learned potential climbed from 32 copies of the lowest tops. DFT tried 3 of the lowest paths, and a lower one may exist. Moves between sites and conformers are taken to be faster than the step. One calculator jumped between all these structures, which is the likely cause of any warning on its trajectory's energy.", "known_errors": ["Against 15 barriers of small molecules on Ru, Rh, Ir and NiAl, derived from measurements (three are those of functionals that match molecular beams, one of them RPBE), the mean absolute error was 0.41 eV (46% of the mean size) in rev-vdW-DF2, 0.50 (55%) in r²SCAN+rVV10, 0.35 (39%) in optB88-vdW and 0.16 (18%) in RPBE. On average rev-vdW-DF2 put the 7 from the gas 0.56 eV (77%) too low, the 5 splittings on the surface 0.29 eV (31%) too low and the 3 recombinations 0.28 eV (22%) too high. In rev-vdW-DF2, 29 differences between them of over 0.2 eV (0.87 on average) were 58% off, and 86% had the right sign. So rev-vdW-DF2 missed our pass mark (0.2 eV and 25%, with differences under 50% off and 85% right in sign). RPBE met it. Trends between faces are barely tested. No measured case had a halogen, a precursor or a large ligand, or was on Mo or a silicide.", "In all 26 whole reactions that were checked against tabulated enthalpies (of metal halides, carbonyls and RuO₄), all four methods put the way from the gaseous precursor to the film too far uphill, by a mean 1.6 to 1.9 eV a molecule (47% to 57% of the mean size). Their spread doesn't show this error, and how it's shared among the steps is unknown.", "A random 162 steps were searched again on PET-MAD alone, about three times as hard and from another seed. In rev-vdW-DF2 its top was over 0.1 eV lower (about 14% of a typical barrier) in 24, and that much higher in 11. Only 10 of the lower ones were converged saddles that lead to the products, and those were at most 0.5 eV lower.", "As a test of the program alone, VASP made r²SCAN+rVV10 single points on the same structures for 1099 steps of smaller fragments without spin. Its barriers differed from our DFT code's by a mean 0.004 eV (0.6% of their mean size), and by at most 0.03."], "outcome": "The top is a saddle that was converged on DFT's forces, with a negative curvature along its mode. DFT relaxations from its two sides gave the structures before and after it. Those could stop at 0.05 eV/Å, so either may be a shelf and no true minimum.", "top_above_the_reactants_eV": {"rev-vdW-DF2": 1.15, "r²SCAN+rVV10": 1.23, "optB88-vdW": 1.11, "RPBE": 1.0, "range": "0.23 eV, 20% of their mean size (0.12 eV without RPBE)"}, "reaction_energy_eV": {"rev-vdW-DF2": -0.46, "r²SCAN+rVV10": -0.58, "optB88-vdW": -0.4, "RPBE": -0.27, "range": "0.31 eV, 73% of their mean size (0.18 eV without RPBE)", "signs": "agree"}, "rates": {"about": "By transition-state theory, at kT/h over the highest in free energy of the top and the two sides, with no tunnelling, diffusion or count of equivalent paths. Where two fragments meet, a constant is per site, and is to be multiplied by both coverages. The adsorbate's atoms vibrate harmonically on a rigid slab, with imaginary modes and those under 50 cm⁻¹ raised to that, which understates the entropy of what is loosely bound.", "°C": [200, 300, 400], "forward": {"rev-vdW-DF2_zero_point_change_to_the_top_eV": -0.12, "rev-vdW-DF2_prefactor_over_the_top_at_300_°C_per_s": "1.3e+13", "log10_rate_constant_per_s": {"rev-vdW-DF2": [2.1, 4.1, 5.5], "r²SCAN+rVV10": [1.2, 3.4, 4.9], "optB88-vdW": [2.5, 4.4, 5.7], "RPBE": [3.7, 5.4, 6.6], "range": [2.5, 2.0, 1.7], "range_without_RPBE": [1.3, 1.0, 0.8]}}, "backward": {"rev-vdW-DF2_zero_point_change_to_the_top_eV": -0.1, "rev-vdW-DF2_prefactor_over_the_top_at_300_°C_per_s": "2.7e+13", "log10_rate_constant_per_s": {"rev-vdW-DF2": [-2.7, 0.1, 2.1], "r²SCAN+rVV10": [-4.8, -1.6, 0.7], "optB88-vdW": [-1.7, 1.0, 2.8], "RPBE": [0.9, 3.1, 4.7], "range": [5.7, 4.7, 4.0], "range_without_RPBE": [3.1, 2.6, 2.1]}}}, "in_rev-vdW-DF2": {"apart": {"Rh(EtCp)*": "Rh to 5 Rh; C to 1 Rh (×4)", "O*": "O to 2 Rh", "Rh(cyclo[C(CHCH3)CHCHCHCH])*": "Rh to 5 Rh; C to 1 Rh (×5)", "OH*": "O to 2 Rh"}, "along_the_path": {"before": {"eV_against_the_top_on_the_structures_mesh": -0.77, "parting_C6–H8_Å": 1.1, "forming_H8–O18_Å": 2.26, "bonded": "Rh to 5 Rh; O to 2 Rh"}, "top": {"eV_against_the_top_on_the_structures_mesh": 0.0, "parting_C6–H8_Å": 1.43, "forming_H8–O18_Å": 1.16, "bonded": "Rh to 5 Rh; O to 2 Rh"}, "after": {"eV_against_the_top_on_the_structures_mesh": -0.25, "parting_C6–H8_Å": 2.41, "forming_H8–O18_Å": 0.98, "bonded": "Rh to 5 Rh; O to 2 Rh"}}, "at_the_top": {"bonds_to_the_slab_Å": {"Rh1–Rh(s)": [2.62, 2.65, 2.71, 2.73, 2.74], "O18–Rh(s)": [1.97, 2.01]}, "own_bonds_Å": {"C2–C6": 1.51, "Rh1–C9": 2.38, "C6–C9": 1.42, "Rh1–C10": 2.23, "C9–C10": 1.45, "Rh1–C12": 2.19, "C10–C12": 1.44, "Rh1–C14": 2.2, "C12–C14": 1.43, "Rh1–C16": 2.23, "C9–C16": 1.45, "C14–C16": 1.43, "H8–O18": 1.16}, "bader_charge_e": -0.34, "bader_charges_e": {"Rh1": 0.21, "C2": 0.02, "C6": -0.1, "C9": -0.03, "C10": -0.1, "C12": -0.07, "C14": -0.07, "C16": -0.09, "O18": -0.88}, "work_function_eV": {"clean": 5.15, "with_it": 4.36}, "d_band_centre_of_the_bonded_atoms_when_clean_eV": -1.73, "largest_move_of_a_slab_atom_Å": 0.09, "wavenumbers_cm-1": "1106i 44 59 82 100 111 120 145 152 205 236 290 322 335 359 401 448 543 568 606 656 790 792 811 843 875 881 898 988 1004 1033 1038 1059 1073 1145 1179 1197 1234 1298 1328 1360 1367 1384 1429 1429 1499 2887 2931 2999 3011 3111 3126 3131 3146", "structure_Å": "Rh1 0.00 0.00 0.89; C2 -2.27 2.89 3.08; H3 -1.72 3.48 3.84; H4 -3.33 3.15 3.17; H5 -1.93 3.24 2.09; C6 -2.05 1.41 3.24; H7 -2.62 0.90 4.03; H8 -2.84 0.79 2.23; C9 -0.77 0.84 2.97; C10 0.41 1.51 2.48; H11 0.51 2.58 2.31; C12 1.49 0.56 2.41; H13 2.53 0.78 2.17; C14 0.96 -0.73 2.73; H15 1.52 -1.67 2.76; C16 -0.43 -0.57 3.01; H17 -1.12 -1.36 3.28; O18 -3.49 0.15 1.51; Rh(s) -1.08 0.91 -1.35; Rh(s) 1.04 -0.80 -1.37; Rh(s) 1.35 1.75 -0.69; Rh(s) -2.47 -0.84 0.08; Rh(s) -0.41 -2.53 0.01; Rh(s) -4.60 0.89 0.07"}}, "doubts": ["Some of these results are doubtful; see the notes after them."], "notes_on_the_results": {"doubts": ["Rh(EtCp)* has a ring that lies on the slab, and holds its Rh by only one carbon, so it's well on the way to splitting.", "Rh(cyclo[C(CHCH3)CHCHCHCH])* has a ring that lies on the slab, and holds its Rh by only one carbon, so it's well on the way to splitting."]}, "run_times": ["a search for a fragment's poses with the learned potential PET-MAD (89 atoms): 858 s on 16 vCPUs (AMD EPYC).", "a search for a step's saddles with the learned potential PET-MAD (90 atoms): 1,840 s on 16 vCPUs (AMD EPYC).", "rev-vdW-DF2 search for a saddle and its ends in our DFT code, with the learned potential PET-MAD choosing the steps (90 atoms): 910 s on 16 vCPUs (AMD EPYC).", "rev-vdW-DF2 relaxation of a slab in our DFT code (72 atoms): 34 s on 16 vCPUs (AMD EPYC).", "rev-vdW-DF2 single point on a slab in our DFT code, with a search for lower electronic states, 3 runs (72 to 90 atoms): 21 to 389 s each on 16 vCPUs (AMD EPYC).", "r²SCAN+rVV10 single point on a slab in our DFT code, with a search for lower electronic states, 2 runs (72 to 90 atoms): 139 to 236 s each on 16 vCPUs (AMD EPYC).", "optB88-vdW single point on a slab in our DFT code, with a search for lower electronic states, 2 runs (72 to 90 atoms): 38 to 141 s each on 16 vCPUs (AMD EPYC, Intel Xeon).", "RPBE single point on a slab in our DFT code, with a search for lower electronic states, 2 runs (72 to 90 atoms): 29 to 58 s each on 16 vCPUs (AMD EPYC, Intel Xeon).", "searches for saddles and their ends with a learned potential, and not DFT (90 atoms): 30 s on one shared H100.", "rev-vdW-DF2 force constants of an adsorbate by finite differences in our DFT code, 3 runs (90 atoms): 657 to 1,398 s each on 16 vCPUs (AMD EPYC, Intel Xeon)."]}